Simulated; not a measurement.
{"formula": "C12H8CdN2O4S", "space_group": "P-42_1m", "property": "infrared spectrum", "method": {"name": "r²SCAN+rVV10, from the harmonic vibrations at Γ and the Born charges, with the response to a field in r²SCAN", "program": "dft", "known_error": "In our tests of r²SCAN on 200 measured infrared and Raman lines of 41 crystals, half of the frequencies were within 1.6% and nine in ten within 7%, soft ones worst, but no intensity was compared with a measurement."}, "notes": ["By symmetry, the optical modes are 26A1 + 12B1, seen in Raman spectra alone; 26B2 + 45E, seen in both Raman and infrared spectra; and 11A2, seen in neither.", "Only a few kinds of bond are examined in naming a mode's motion, so it may also stretch others.", "The lines are at their harmonic, transverse frequencies, and a negative one is imaginary. Stability away from Γ wasn't calculated. Intensities are areas, averaged over directions and for a mole of the formula as it's written. A relative one has the largest as 100, and is null where symmetry forbids the line. Brackets give the direction of the field that is absorbed. Only the main shares of the kinetic energy are given.", "Harmonic stretches of bonds to H lie several per cent above the real ones.", "The remaining notes are on the crystal's structure and ground state.", "The gap in r²SCAN+rVV10 is typically 20 to 30% too narrow, by our tests."], "caution": "Some of these results are doubtful; see the notes after them.", "structure": {"cell": {"a": 6.857, "c": 14.312}, "sites": [["N", "2c", 0, 0.5, 0.1275], ["N", "2c", 0, 0.5, 0.7987], ["H", "4e", 0.2128, 0.7128, 0.1341], ["H", "4e", 0.2116, 0.7116, 0.7937], ["H", "4e", 0.2222, 0.7222, 0.3075], ["H", "4e", 0.222, 0.722, 0.6183], ["Cd", "2c", 0, 0.5, 0.966], ["C", "2c", 0, 0.5, 0.322], ["C", "2c", 0, 0.5, 0.4208], ["C", "2c", 0, 0.5, 0.5055], ["C", "2c", 0, 0.5, 0.6042], ["C", "4e", 0.1191, 0.6191, 0.175], ["C", "4e", 0.1189, 0.6189, 0.7514], ["C", "4e", 0.124, 0.624, 0.2716], ["C", "4e", 0.1241, 0.6241, 0.6546], ["O", "8f", 0.0168, 0.8268, 0.9387], ["S", "2a", 0, 0, 0]], "relaxed_in": "r²SCAN+rVV10", "starting_structure": "a measured one from the Crystallography Open Database"}, "values": {"infrared_active_lines": 71, "strongest_line_cm-1": null, "as_calculated_for_the_unstable_structure": {"strongest_line_cm-1": 1097, "its_intensity_km_per_mol": 1523, "total_intensity_km_per_mol": 5929, "highest_polar_longitudinal_frequency_cm-1": 3216, "lines": [{"frequency_cm-1": -65, "symmetry": "A2", "relative_intensity": null, "raman_active": false, "kinetic_energy": "O 63%, C 29%", "motion": "turns SO₄ groups"}, {"frequency_cm-1": 24, "symmetry": "B1", "relative_intensity": null, "raman_active": true, "kinetic_energy": "C 72%, H 20%", "motion": "turns C₁₂H₈N₂ groups"}, {"frequency_cm-1": 30, "symmetry": "E (⊥ c)", "relative_intensity": 0, "raman_active": true, "kinetic_energy": "C 40%, Cd 35%, O 20%"}, {"frequency_cm-1": 49, "symmetry": "E (⊥ c)", "relative_intensity": 0, "raman_active": true, "kinetic_energy": "Cd 51%, C 30%"}, {"frequency_cm-1": 62, "symmetry": "A1", "relative_intensity": null, "raman_active": true, "kinetic_energy": "C 43%, Cd 42%"}, {"frequency_cm-1": 64, "symmetry": "A2", "relative_intensity": null, "raman_active": false, "kinetic_energy": "C 64%, O 18%, H 18%", "motion": "bends C₁₂H₈N₂ groups"}, {"frequency_cm-1": 67, "symmetry": "B1", "relative_intensity": null, "raman_active": true, "kinetic_energy": "C 38%, O 34%, S 19%"}, {"frequency_cm-1": 68, "symmetry": "E (⊥ c)", "relative_intensity": 0, "raman_active": true, "kinetic_energy": "C 68%", "motion": "shifts C₁₂H₈N₂ groups"}, {"frequency_cm-1": 78, "symmetry": "E (⊥ c)", "relative_intensity": 0, "raman_active": true, "kinetic_energy": "C 70%", "motion": "turns C₁₂H₈N₂ groups"}, {"frequency_cm-1": 96, "symmetry": "E (⊥ c)", "relative_intensity": 4, "raman_active": true, "kinetic_energy": "C 36%, O 36%"}, {"frequency_cm-1": 100, "symmetry": "E (⊥ c)", "relative_intensity": 3, "raman_active": true, "kinetic_energy": "O 54%, C 30%"}, {"frequency_cm-1": 104, "symmetry": "B1", "relative_intensity": null, "raman_active": true, "kinetic_energy": "C 47%, O 27%", "motion": "bends C₁₂H₈N₂ groups"}, {"frequency_cm-1": 104, "symmetry": "A2", "relative_intensity": null, "raman_active": false, "kinetic_energy": "C 64%, O 19%, H 17%", "motion": "turns C₁₂H₈N₂ groups"}, {"frequency_cm-1": 112, "symmetry": "E (⊥ c)", "relative_intensity": 0, "raman_active": true, "kinetic_energy": "C 65%, N 19%", "motion": "turns C₁₂H₈N₂ groups"}, {"frequency_cm-1": 124, "symmetry": "B2 (∥ c)", "relative_intensity": 7, "raman_active": true, "kinetic_energy": "O 48%, S 27%", "motion": "shifts SO₄ groups"}, {"frequency_cm-1": 136, "symmetry": "A1", "relative_intensity": null, "raman_active": true, "kinetic_energy": "O 95%", "motion": "turns SO₄ groups"}, {"frequency_cm-1": 137, "symmetry": "E (⊥ c)", "relative_intensity": 0, "raman_active": true, "kinetic_energy": "C 48%, N 23%, O 17%", "motion": "bends C₁₂H₈N₂ groups"}, {"frequency_cm-1": 147, "symmetry": "E (⊥ c)", "relative_intensity": 1, "raman_active": true, "kinetic_energy": "C 34%, O 22%, N 18%"}, {"frequency_cm-1": 168, "symmetry": "A1", "relative_intensity": null, "raman_active": true, "kinetic_energy": "Cd 54%, C 39%"}, {"frequency_cm-1": 171, "symmetry": "B2 (∥ c)", "relative_intensity": 3, "raman_active": true, "kinetic_energy": "Cd 58%, C 36%"}, {"frequency_cm-1": 177, "symmetry": "E (⊥ c)", "relative_intensity": 0, "raman_active": true, "kinetic_energy": "C 58%, N 34%", "motion": "bends C₁₂H₈N₂ groups"}, {"frequency_cm-1": 184, "symmetry": "E (⊥ c)", "relative_intensity": 0, "raman_active": true, "kinetic_energy": "C 72%", "motion": "bends C₁₂H₈N₂ groups"}, {"frequency_cm-1": 250, "symmetry": "E (⊥ c)", "relative_intensity": 13, "raman_active": true, "kinetic_energy": "O 67%, Cd 20%", "motion": "stretches Cd–O"}, {"frequency_cm-1": 267, "symmetry": "E (⊥ c)", "relative_intensity": 4, "raman_active": true, "kinetic_energy": "O 67%, Cd 21%", "motion": "stretches Cd–O"}, {"frequency_cm-1": 295, "symmetry": "E (⊥ c)", "relative_intensity": 0, "raman_active": true, "kinetic_energy": "C 67%, N 26%", "motion": "bends C₁₂H₈N₂ groups"}, {"frequency_cm-1": 300, "symmetry": "A1", "relative_intensity": null, "raman_active": true, "kinetic_energy": "C 69%, N 24%", "motion": "bends C₁₂H₈N₂ groups"}, {"frequency_cm-1": 302, "symmetry": "B2 (∥ c)", "relative_intensity": 0, "raman_active": true, "kinetic_energy": "C 70%, N 24%", "motion": "bends C₁₂H₈N₂ groups"}, {"frequency_cm-1": 373, "symmetry": "B1", "relative_intensity": null, "raman_active": true, "kinetic_energy": "C 64%, H 33%", "motion": "bends C₁₂H₈N₂ groups"}, {"frequency_cm-1": 377, "symmetry": "A2", "relative_intensity": null, "raman_active": false, "kinetic_energy": "C 66%, H 34%", "motion": "bends C₁₂H₈N₂ groups"}, {"frequency_cm-1": 382, "symmetry": "B1", "relative_intensity": null, "raman_active": true, "kinetic_energy": "C 66%, H 33%", "motion": "bends C₁₂H₈N₂ groups"}, {"frequency_cm-1": 385, "symmetry": "A2", "relative_intensity": null, "raman_active": false, "kinetic_energy": "C 67%, H 33%", "motion": "bends C₁₂H₈N₂ groups"}, {"frequency_cm-1": 404, "symmetry": "E (⊥ c)", "relative_intensity": 0, "raman_active": true, "kinetic_energy": "C 75%, N 18%", "motion": "bends C₁₂H₈N₂ groups"}, {"frequency_cm-1": 416, "symmetry": "B1", "relative_intensity": null, "raman_active": true, "kinetic_energy": "O 97%", "motion": "bends SO₄ groups"}, {"frequency_cm-1": 435, "symmetry": "B2 (∥ c)", "relative_intensity": 0, "raman_active": true, "kinetic_energy": "O 100%", "motion": "bends SO₄ groups"}, {"frequency_cm-1": 470, "symmetry": "A2", "relative_intensity": null, "raman_active": false, "kinetic_energy": "O 100%", "motion": "bends SO₄ groups"}, {"frequency_cm-1": 478, "symmetry": "A1", "relative_intensity": null, "raman_active": true, "kinetic_energy": "O 100%", "motion": "bends SO₄ groups"}, {"frequency_cm-1": 483, "symmetry": "E (⊥ c)", "relative_intensity": 1, "raman_active": true, "kinetic_energy": "C 91%", "motion": "bends C₁₂H₈N₂ groups"}, {"frequency_cm-1": 540, "symmetry": "E (⊥ c)", "relative_intensity": 8, "raman_active": true, "kinetic_energy": "C 57%, H 26%, N 16%", "motion": "bends C₁₂H₈N₂ groups"}, {"frequency_cm-1": 556, "symmetry": "E (⊥ c)", "relative_intensity": 0, "raman_active": true, "kinetic_energy": "C 94%", "motion": "bends C₁₂H₈N₂ groups"}, {"frequency_cm-1": 561, "symmetry": "A1", "relative_intensity": null, "raman_active": true, "kinetic_energy": "C 70%, N 26%", "motion": "bends C₁₂H₈N₂ groups"}, {"frequency_cm-1": 562, "symmetry": "B2 (∥ c)", "relative_intensity": 7, "raman_active": true, "kinetic_energy": "C 70%, N 26%", "motion": "bends C₁₂H₈N₂ groups"}, {"frequency_cm-1": 567, "symmetry": "E (⊥ c)", "relative_intensity": 0, "raman_active": true, "kinetic_energy": "C 66%, H 21%", "motion": "bends C₁₂H₈N₂ groups"}, {"frequency_cm-1": 584, "symmetry": "E (⊥ c)", "relative_intensity": 8, "raman_active": true, "kinetic_energy": "O 72%, S 25%", "motion": "bends SO₄ groups"}, {"frequency_cm-1": 591, "symmetry": "E (⊥ c)", "relative_intensity": 0, "raman_active": true, "kinetic_energy": "O 75%, S 23%", "motion": "bends SO₄ groups"}, {"frequency_cm-1": 643, "symmetry": "B1", "relative_intensity": null, "raman_active": true, "kinetic_energy": "O 77%, S 23%", "motion": "bends SO₄ groups"}, {"frequency_cm-1": 652, "symmetry": "B2 (∥ c)", "relative_intensity": 11, "raman_active": true, "kinetic_energy": "O 78%, S 22%", "motion": "bends SO₄ groups"}, {"frequency_cm-1": 678, "symmetry": "E (⊥ c)", "relative_intensity": 0, "raman_active": true, "kinetic_energy": "C 90%", "motion": "bends C₁₂H₈N₂ groups"}, {"frequency_cm-1": 681, "symmetry": "E (⊥ c)", "relative_intensity": 0, "raman_active": true, "kinetic_energy": "C 91%", "motion": "bends C₁₂H₈N₂ groups"}, {"frequency_cm-1": 735, "symmetry": "B2 (∥ c)", "relative_intensity": 0, "raman_active": true, "kinetic_energy": "C 72%, N 21%"}, {"frequency_cm-1": 735, "symmetry": "A1", "relative_intensity": null, "raman_active": true, "kinetic_energy": "C 73%, N 20%"}, {"frequency_cm-1": 752, "symmetry": "E (⊥ c)", "relative_intensity": 0, "raman_active": true, "kinetic_energy": "C 62%, H 21%, N 17%", "motion": "bends C₁₂H₈N₂ groups"}, {"frequency_cm-1": 755, "symmetry": "E (⊥ c)", "relative_intensity": 0, "raman_active": true, "kinetic_energy": "C 62%, H 20%, N 18%", "motion": "bends C₁₂H₈N₂ groups"}, {"frequency_cm-1": 825, "symmetry": "E (⊥ c)", "relative_intensity": 7, "raman_active": true, "kinetic_energy": "H 64%, C 33%", "motion": "bends C₁₂H₈N₂ groups"}, {"frequency_cm-1": 838, "symmetry": "E (⊥ c)", "relative_intensity": 4, "raman_active": true, "kinetic_energy": "H 66%, C 32%", "motion": "bends C₁₂H₈N₂ groups"}, {"frequency_cm-1": 860, "symmetry": "B1", "relative_intensity": null, "raman_active": true, "kinetic_energy": "H 78%, C 21%", "motion": "bends C₁₂H₈N₂ groups"}, {"frequency_cm-1": 861, "symmetry": "A2", "relative_intensity": null, "raman_active": false, "kinetic_energy": "H 79%, C 21%", "motion": "bends C₁₂H₈N₂ groups"}, {"frequency_cm-1": 881, "symmetry": "B1", "relative_intensity": null, "raman_active": true, "kinetic_energy": "H 79%, C 21%", "motion": "bends C₁₂H₈N₂ groups"}, {"frequency_cm-1": 881, "symmetry": "B2 (∥ c)", "relative_intensity": 6, "raman_active": true, "kinetic_energy": "C 85%", "motion": "stretches C–C"}, {"frequency_cm-1": 882, "symmetry": "A1", "relative_intensity": null, "raman_active": true, "kinetic_energy": "C 84%", "motion": "stretches C–C"}, {"frequency_cm-1": 884, "symmetry": "A2", "relative_intensity": null, "raman_active": false, "kinetic_energy": "H 79%, C 21%", "motion": "bends C₁₂H₈N₂ groups"}, {"frequency_cm-1": 970, "symmetry": "E (⊥ c)", "relative_intensity": 4, "raman_active": true, "kinetic_energy": "H 70%, C 28%", "motion": "bends C₁₂H₈N₂ groups"}, {"frequency_cm-1": 983, "symmetry": "E (⊥ c)", "relative_intensity": 0, "raman_active": true, "kinetic_energy": "H 73%, C 26%", "motion": "bends C₁₂H₈N₂ groups"}, {"frequency_cm-1": 987, "symmetry": "B1", "relative_intensity": null, "raman_active": true, "kinetic_energy": "H 63%, C 34%", "motion": "bends C₁₂H₈N₂ groups"}, {"frequency_cm-1": 990, "symmetry": "A2", "relative_intensity": null, "raman_active": false, "kinetic_energy": "H 51%, C 28%, O 21%", "motion": "bends C₁₂H₈N₂ groups"}, {"frequency_cm-1": 998, "symmetry": "A2", "relative_intensity": null, "raman_active": false, "kinetic_energy": "O 50%, H 33%, C 17%"}, {"frequency_cm-1": 1001, "symmetry": "B1", "relative_intensity": null, "raman_active": true, "kinetic_energy": "H 66%, C 34%", "motion": "bends C₁₂H₈N₂ groups"}, {"frequency_cm-1": 1004, "symmetry": "A1", "relative_intensity": null, "raman_active": true, "kinetic_energy": "O 96%", "motion": "stretches S–O symmetrically"}, {"frequency_cm-1": 1005, "symmetry": "A2", "relative_intensity": null, "raman_active": false, "kinetic_energy": "H 48%, O 28%, C 24%", "motion": "bends C₁₂H₈N₂ groups"}, {"frequency_cm-1": 1024, "symmetry": "B2 (∥ c)", "relative_intensity": 3, "raman_active": true, "kinetic_energy": "C 54%, N 40%"}, {"frequency_cm-1": 1025, "symmetry": "A1", "relative_intensity": null, "raman_active": true, "kinetic_energy": "C 52%, N 39%"}, {"frequency_cm-1": 1031, "symmetry": "B2 (∥ c)", "relative_intensity": 2, "raman_active": true, "kinetic_energy": "C 53%, N 41%"}, {"frequency_cm-1": 1032, "symmetry": "A1", "relative_intensity": null, "raman_active": true, "kinetic_energy": "C 54%, N 41%"}, {"frequency_cm-1": 1084, "symmetry": "B2 (∥ c)", "relative_intensity": 0, "raman_active": true, "kinetic_energy": "C 48%, H 46%", "motion": "bends C₁₂H₈N₂ groups"}, {"frequency_cm-1": 1085, "symmetry": "A1", "relative_intensity": null, "raman_active": true, "kinetic_energy": "C 48%, H 46%", "motion": "bends C₁₂H₈N₂ groups"}, {"frequency_cm-1": 1089, "symmetry": "B2 (∥ c)", "relative_intensity": 2, "raman_active": true, "kinetic_energy": "C 48%, H 47%", "motion": "bends C₁₂H₈N₂ groups"}, {"frequency_cm-1": 1090, "symmetry": "A1", "relative_intensity": null, "raman_active": true, "kinetic_energy": "C 48%, H 47%", "motion": "bends C₁₂H₈N₂ groups"}, {"frequency_cm-1": 1093, "symmetry": "B1", "relative_intensity": null, "raman_active": true, "kinetic_energy": "O 55%, S 41%", "motion": "stretches S–O antisymmetrically"}, {"frequency_cm-1": 1097, "symmetry": "E (⊥ c)", "relative_intensity": 100, "raman_active": true, "kinetic_energy": "O 54%, S 42%", "motion": "stretches S–O antisymmetrically"}, {"frequency_cm-1": 1101, "symmetry": "E (⊥ c)", "relative_intensity": 13, "raman_active": true, "kinetic_energy": "H 36%, O 25%, S 19%"}, {"frequency_cm-1": 1114, "symmetry": "E (⊥ c)", "relative_intensity": 22, "raman_active": true, "kinetic_energy": "H 49%, C 23%"}, {"frequency_cm-1": 1124, "symmetry": "E (⊥ c)", "relative_intensity": 10, "raman_active": true, "kinetic_energy": "H 41%, O 19%, C 19%"}, {"frequency_cm-1": 1163, "symmetry": "B2 (∥ c)", "relative_intensity": 66, "raman_active": true, "kinetic_energy": "O 49%, S 36%", "motion": "stretches S–O antisymmetrically"}, {"frequency_cm-1": 1168, "symmetry": "A1", "relative_intensity": null, "raman_active": true, "kinetic_energy": "C 78%, H 20%", "motion": "stretches C–C"}, {"frequency_cm-1": 1171, "symmetry": "B2 (∥ c)", "relative_intensity": 8, "raman_active": true, "kinetic_energy": "C 75%", "motion": "stretches C–C"}, {"frequency_cm-1": 1238, "symmetry": "B2 (∥ c)", "relative_intensity": 6, "raman_active": true, "kinetic_energy": "H 74%, C 25%", "motion": "bends C₁₂H₈N₂ groups"}, {"frequency_cm-1": 1241, "symmetry": "A1", "relative_intensity": null, "raman_active": true, "kinetic_energy": "H 74%, C 25%", "motion": "bends C₁₂H₈N₂ groups"}, {"frequency_cm-1": 1255, "symmetry": "A1", "relative_intensity": null, "raman_active": true, "kinetic_energy": "H 71%, C 28%", "motion": "bends C₁₂H₈N₂ groups"}, {"frequency_cm-1": 1256, "symmetry": "B2 (∥ c)", "relative_intensity": 8, "raman_active": true, "kinetic_energy": "H 69%, C 27%", "motion": "bends C₁₂H₈N₂ groups"}, {"frequency_cm-1": 1293, "symmetry": "E (⊥ c)", "relative_intensity": 0, "raman_active": true, "kinetic_energy": "C 72%, N 22%"}, {"frequency_cm-1": 1296, "symmetry": "E (⊥ c)", "relative_intensity": 0, "raman_active": true, "kinetic_energy": "C 73%, N 22%"}, {"frequency_cm-1": 1348, "symmetry": "E (⊥ c)", "relative_intensity": 0, "raman_active": true, "kinetic_energy": "H 66%, C 26%", "motion": "bends C₁₂H₈N₂ groups"}, {"frequency_cm-1": 1352, "symmetry": "A1", "relative_intensity": null, "raman_active": true, "kinetic_energy": "C 79%, H 21%", "motion": "stretches C–C"}, {"frequency_cm-1": 1354, "symmetry": "B2 (∥ c)", "relative_intensity": 0, "raman_active": true, "kinetic_energy": "C 78%, H 22%", "motion": "stretches C–C"}, {"frequency_cm-1": 1358, "symmetry": "E (⊥ c)", "relative_intensity": 0, "raman_active": true, "kinetic_energy": "H 59%, C 36%", "motion": "bends C₁₂H₈N₂ groups"}, {"frequency_cm-1": 1444, "symmetry": "E (⊥ c)", "relative_intensity": 5, "raman_active": true, "kinetic_energy": "H 47%, C 45%"}, {"frequency_cm-1": 1463, "symmetry": "E (⊥ c)", "relative_intensity": 7, "raman_active": true, "kinetic_energy": "H 53%, C 35%"}, {"frequency_cm-1": 1512, "symmetry": "B2 (∥ c)", "relative_intensity": 0, "raman_active": true, "kinetic_energy": "C 51%, H 44%"}, {"frequency_cm-1": 1513, "symmetry": "A1", "relative_intensity": null, "raman_active": true, "kinetic_energy": "C 51%, H 44%"}, {"frequency_cm-1": 1537, "symmetry": "A1", "relative_intensity": null, "raman_active": true, "kinetic_energy": "C 56%, H 40%"}, {"frequency_cm-1": 1538, "symmetry": "B2 (∥ c)", "relative_intensity": 1, "raman_active": true, "kinetic_energy": "C 56%, H 40%"}, {"frequency_cm-1": 1556, "symmetry": "E (⊥ c)", "relative_intensity": 0, "raman_active": true, "kinetic_energy": "C 75%, N 18%"}, {"frequency_cm-1": 1560, "symmetry": "E (⊥ c)", "relative_intensity": 5, "raman_active": true, "kinetic_energy": "C 76%, N 15%", "motion": "stretches C–C"}, {"frequency_cm-1": 1622, "symmetry": "A1", "relative_intensity": null, "raman_active": true, "kinetic_energy": "C 84%", "motion": "stretches C–C antisymmetrically"}, {"frequency_cm-1": 1625, "symmetry": "B2 (∥ c)", "relative_intensity": 5, "raman_active": true, "kinetic_energy": "C 83%", "motion": "stretches C–C antisymmetrically"}, {"frequency_cm-1": 1635, "symmetry": "A1", "relative_intensity": null, "raman_active": true, "kinetic_energy": "C 81%", "motion": "stretches C–C antisymmetrically"}, {"frequency_cm-1": 1637, "symmetry": "B2 (∥ c)", "relative_intensity": 19, "raman_active": true, "kinetic_energy": "C 81%", "motion": "stretches C–C antisymmetrically"}, {"frequency_cm-1": 2277, "symmetry": "B2 (∥ c)", "relative_intensity": 0, "raman_active": true, "kinetic_energy": "C 100%", "motion": "stretches C–C antisymmetrically"}, {"frequency_cm-1": 2277, "symmetry": "A1", "relative_intensity": null, "raman_active": true, "kinetic_energy": "C 100%", "motion": "stretches C–C antisymmetrically"}, {"frequency_cm-1": 3180, "symmetry": "E (⊥ c)", "relative_intensity": 0, "raman_active": true, "kinetic_energy": "H 92%", "motion": "stretches C–H"}, {"frequency_cm-1": 3181, "symmetry": "A1", "relative_intensity": null, "raman_active": true, "kinetic_energy": "H 92%", "motion": "stretches C–H"}, {"frequency_cm-1": 3181, "symmetry": "B2 (∥ c)", "relative_intensity": 0, "raman_active": true, "kinetic_energy": "H 92%", "motion": "stretches C–H"}, {"frequency_cm-1": 3190, "symmetry": "B2 (∥ c)", "relative_intensity": 0, "raman_active": true, "kinetic_energy": "H 92%", "motion": "stretches C–H"}, {"frequency_cm-1": 3190, "symmetry": "A1", "relative_intensity": null, "raman_active": true, "kinetic_energy": "H 92%", "motion": "stretches C–H"}, {"frequency_cm-1": 3191, "symmetry": "E (⊥ c)", "relative_intensity": 0, "raman_active": true, "kinetic_energy": "H 92%", "motion": "stretches C–H"}, {"frequency_cm-1": 3195, "symmetry": "E (⊥ c)", "relative_intensity": 0, "raman_active": true, "kinetic_energy": "H 91%", "motion": "stretches C–H"}, {"frequency_cm-1": 3196, "symmetry": "A1", "relative_intensity": null, "raman_active": true, "kinetic_energy": "H 91%", "motion": "stretches C–H"}, {"frequency_cm-1": 3196, "symmetry": "B2 (∥ c)", "relative_intensity": 0, "raman_active": true, "kinetic_energy": "H 91%", "motion": "stretches C–H"}, {"frequency_cm-1": 3212, "symmetry": "E (⊥ c)", "relative_intensity": 4, "raman_active": true, "kinetic_energy": "H 92%", "motion": "stretches C–H"}, {"frequency_cm-1": 3215, "symmetry": "B2 (∥ c)", "relative_intensity": 7, "raman_active": true, "kinetic_energy": "H 91%", "motion": "stretches C–H"}, {"frequency_cm-1": 3216, "symmetry": "A1", "relative_intensity": null, "raman_active": true, "kinetic_energy": "H 91%", "motion": "stretches C–H"}]}}, "ground_state": {"method": "r²SCAN+rVV10", "program": "dft", "energy_above_hull_meV_per_atom": 310, "magnetic_order": "none"}, "notes_on_the_results": {"notes": ["No line or strength counts as a value, since the structure is unstable.", "The Born charges, as means over directions and each element's atoms, are −0.77 for N, 0.13 for H, 2.90 for Cd, 0.05 for C, −1.74 for O and 3.99 for S. A line's dipole needn't follow from the mean Born charges, since their principal values run from −1.46 to −0.41 for N, from −0.75 to 0.98 for C and from −2.83 to −1.06 for O.", "An imaginary frequency means that in r²SCAN+rVV10 the crystal would distort along that vibration. Moving the atoms along the vibration at 65i cm⁻¹ would lower the space group to P-4."]}, "run_times": {"this_property": ["r²SCAN+rVV10 finite-difference Γ-point phonons with their ground state (56 atoms, 32 k-points): 20 min on 16 vCPUs (Intel Xeon).", "r²SCAN DFPT permittivity and Born charges with their ground state (56 atoms, 32 k-points, further k-points of its own for the field's response): 70 s on 16 vCPUs (Intel Xeon).", "Together these used 5.5 vCPU-hours."]}}